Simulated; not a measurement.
{"formula": "RhSF", "space_group": "P3m1", "property": "point defect", "of": {"defect": "F on S's site"}, "method": {"name": "HSE06 supercell at one k-point, with the atoms held where r²SCAN+rVV10 left them after a search in PBEsol, and corrected for its size", "program": "VASP 6.6.1, with our DFT code for the band gap and the permittivities, and pydefect 0.10.1 for the correction"}, "notes": ["Charges from +1 to −1 were calculated, in a supercell of 54 atoms whose images lie 9.8 Å apart. There, at one mean-value k-point, away from Γ, VASP relaxed twelve defect structures with PBEsol, and then, with r²SCAN+rVV10, the best at each charge that the defect held. A relaxation stops, often at its first step in the second functional, once it is predicted to gain under 4 meV more in the first or 8 meV in the second, and that gain is counted. One that runs out of steps may have up to 50 meV left. The size correction (after Kumagai and Oba) uses a static permittivity of 5.0 to 17.5 by axis.", "Each charge's spin was chosen at a k-point that splits degenerate levels, and in PBEsol unless another came close there, so a higher one may be the true one. Only the nearest neighbours are listed, so longer bonds may be left out.", "The remaining notes are on the crystal's structure and ground state.", "In our tests on compounds of Rh, Ir, Pd, Pt or Au with oxygen or a halogen, the gap in r²SCAN+rVV10 was typically 30 to 50% narrower than HSE06's, which may itself be too wide."], "caution": "Some of these results are doubtful; see the notes after them.", "structure": {"cell": {"a": 3.276, "c": 4.817}, "sites": [["Rh", "1a", 0, 0, 0], ["S", "1b", "1/3", "2/3", 0.2467], ["F", "1c", "2/3", "1/3", 0.7524]], "relaxed_in": "r²SCAN+rVV10", "starting_structure": "a guess, made by putting other elements into another crystal's structure, and relaxing or resizing it with learned potentials"}, "values": {"host_band_gap_eV": 2.05, "stable_charges": [1, -1], "further_charges_may_be_stable": true, "transition_levels": [{"charges": "+1/-1", "above_valence_band_eV": 1.11, "below_conduction_band_eV": 0.93}]}, "ground_state": {"method": "r²SCAN+rVV10", "program": "our DFT code", "energy_above_hull_meV_per_atom": 0, "magnetic_order": "none"}, "notes_on_the_results": {"notes": ["VASP then ran HSE06 on three of the defect's structures and on the perfect cell, with the atoms held. Those are the states that were stable in r²SCAN or might become so, and the hybrid hasn't tested any other charge. The valence-band top is the perfect cell's highest level, moved by r²SCAN's step from its k-point to the true top, and the gap of 2.0 eV is HSE06's by our DFT code.", "As the Fermi level rises through the gap, the defect's charge goes from +1 to −1. (+1/−1) lies 1.11 eV above the valence-band top and 0.93 eV below the conduction-band bottom. It takes more than one electron at once, but there the charge 0 lies 0.02 eV higher, so near that a negative U isn't shown.", "Counting from the valence-band top, the study from r²SCAN+rVV10's energies, in the same gap, has (+1/0) at 0.99 eV; (0/−1) at 1.41 eV.", "At a charge of +1, it has 3 Rh at 2.11 Å, where S had 3 Rh at 2.23 Å, and lies 0.3 Å off the site. At a charge of −1, with two unpaired electrons and 86% of the atoms' spin on two Rh, it has 3 Rh at 1.97 to 2.35 Å, where S had 3 Rh at 2.23 Å, and lies 0.4 Å off the site.", "At a charge of 0, HSE06 leaves a force of 1.4 eV/Å, net of any in the perfect cell, on an atom of a localised state that misses being stable by 0.02 eV, so that state might gain up to some tenths of an eV by relaxing."], "on_the_method": {"known_error": "This sort of defect wasn't checked systematically, but donors' levels deeper than 0.1 eV were 0.3 eV from measured ones on average, and anion vacancies' 0.5 eV."}}, "run_times": {"this_property": ["Our DFT code, r²SCAN single point, 2 runs (3 atoms): 3 s (972 k-points) and 4 s (240 k-points) on 4 vCPUs.", "Our DFT code, r²SCAN single point with band energies, 3 runs (3 atoms, 240 k-points): from 3 s (bands at 17 k-points) to 6 s (bands at 193 k-points) on 4 vCPUs (AMD EPYC), summing to 13 s.", "Our DFT code, HSE06 single point with band energies (3 atoms, 384 k-points, bands at 3 k-points): 14 s on 16 vCPUs (Intel Xeon).", "Our DFT code, r²SCAN single point with band energies (3 atoms, 450 k-points, bands at 4 k-points): 7 s on 4 vCPUs (Intel Xeon).", "Our DFT code, r²SCAN DFPT Γ-point phonons, permittivity and Born charges with their ground state (3 atoms, 384 k-points, further k-points of its own for the field's response): 19 s on 4 vCPUs (Intel Xeon).", "pydefect, finite-size charge corrections, 14 runs: 2 to 4 s each on 4 vCPUs, summing to 30 s.", "Its runs, timed or not, include those on the perfect crystal, and the semilocal search for the defect's structures."]}}